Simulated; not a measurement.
{"formula": "Ta2Ni3S8", "space_group": "Pbam", "property": "relaxed structure and formation energy", "method": {"name": "r²SCAN", "program": "dft", "known_error": "On compounds other than oxides and halides in our tests, it missed measured formation enthalpies by 0.06 eV per atom and volumes by 1.6% on average. Its competing phases and elements may have used any of our builds. Put on one zero, their energies agreed within 0.13 meV per atom in nine of ten, but about one magnetic run in fifty ended in another state."}, "notes": ["The values with spin–orbit coupling rest on a further run, with no atom moved. All the others leave it out.", "The hull is built from a list of measured and predicted phases of these elements, in the same method. Most of those were relaxed by a learned potential and then loosely by DFT, which in a few left the potential's cell as it was.", "In our tests the cohesive energies of 22 transition metals missed by 0.4 eV per atom on average, and a compound carries its elements' errors in proportion.", "A label such as Ni1 counts that element's sites, in the structure's order.", "The formation energy is relative to ferromagnetic fcc Ni, bcc Ta and orthorhombic S₈.", "Our list of phases has no other structure of this formula, so none was compared."], "structure": {"cell": {"a": 10.36, "b": 14.264, "c": 3.327}, "sites": [["Ni", "2a", 0, 0, 0], ["Ni", "4g", 0.1484, 0.2681, 0], ["Ta", "4h", 0.1888, 0.8742, 0.5], ["S", "4g", 0.015, 0.8455, 0], ["S", "4g", 0.2122, -0.0002, 0], ["S", "4h", 0.0788, 0.3604, 0.5], ["S", "4h", 0.2321, 0.7086, 0.5]], "relaxed_in": "r²SCAN", "before_relaxation": {"source": "a measured one from the Crystallography Open Database", "space_group": "Pbam", "cell": {"a": 10.078, "b": 14.092, "c": 3.314}, "sites": [["Ni", "2a", 0, 0, 0], ["Ni", "4g", 0.1288, 0.2754, 0], ["Ta", "4h", 0.2039, 0.881, 0.5], ["S", "4g", 0.0289, 0.8446, 0], ["S", "4g", 0.2206, 0.0088, 0], ["S", "4h", 0.0573, 0.3705, 0.5], ["S", "4h", 0.2468, 0.7132, 0.5]]}}, "values": {"formation_energy_eV_per_atom": -0.871, "energy_above_hull_meV_per_atom": 0, "cohesive_energy_eV_per_atom": 4.99, "band_gap_eV": 0.71, "gap_is_direct": false, "least_direct_gap_eV": 0.82, "density_g_per_cm3": 5.37, "volume_Å3_per_atom": 18.91, "magnetic_order": "none", "formation_energy_with_spin_orbit_eV_per_atom": -0.869, "band_gap_with_spin_orbit_eV": 0.7, "least_direct_gap_with_spin_orbit_eV": 0.81, "dimensions_of_bonding": 3, "is_polar": false, "nearest_neighbours_Å": {"Ni–S": 2.2, "Ta–S": 2.41}, "neighbours": {"Ni1": "4 S (2 at 2.20 and 2 at 2.21 Å) and 4 Ta at 3.13 Å [NiS₄ square, angles 86 to 94°]", "Ni2": "5 S (4 at 2.24 and 1 at 2.34 Å) and 2 Ta at 2.81 Å [NiS₅ square pyramid]", "Ta": "6 S at 2.41 to 2.49 Å and 4 Ni (2 at 2.81 and 2 at 3.13 Å) [TaS₆ trigonal prism]", "S1": "2 Ni at 2.21 and 2.34 Å and 2 Ta at 2.49 Å", "S2": "1 Ni at 2.20 Å and 2 Ta at 2.46 Å", "S3 and S4": "2 Ni at 2.24 Å and 1 Ta at 2.41 to 2.42 Å"}, "shortest_distances_of_other_pairs_Å": {"Ni–Ni": 3.33, "Ta–Ta": 3.33}, "lowest_mixture_of_other_formulas": [{"formula": "Ta2NiS5", "space_group": "Cmcm", "share_of_atoms": 0.615, "formation_energy_eV_per_atom": -1.07, "structure_is_from": "the Materials Project"}, {"formula": "Ni3S4", "space_group": "Fd-3m", "share_of_atoms": 0.269, "formation_energy_eV_per_atom": -0.484, "structure_is_from": "the Materials Project"}, {"formula": "NiS2", "space_group": "Pa-3", "share_of_atoms": 0.115, "formation_energy_eV_per_atom": -0.429, "structure_is_from": "the Materials Project"}], "energy_above_that_mixture_meV_per_atom": -33}, "measured": ["Measured at an unlisted temperature: a = 10.078 Å, b = 14.092 Å and c = 3.314 Å (Squattrito et al., Journal of Solid State Chemistry 64, 261, 1986; COD 1530816). The relaxed volume is 4.5% larger. In the measured cell, the relaxed fractional coordinates put every atom within 0.26 Å of its measured place.", "Measured: volume 18.10 Å³/atom (diffraction)."], "notes_on_the_results": {"notes": ["DFT reaches this structure both by itself and after a learned potential has taken the relaxation's first steps. No distortion of lower symmetry was looked for, except any that an order of spins or orbitals brings, so the crystal may be unstable against one.", "Through its 4 S, Ni1 shares edges with 4 Ta, and corners with 2 Ni (Ni–S–Ni 130°). Through its 5 S, Ni2 shares edges with 2 Ni and 2 Ta, and corners with 1 Ni (Ni–S–Ni 130°) and 2 Ta. Through its 6 S, Ta shares edges with 4 Ni and 2 Ta, and corners with 2 Ni.", "The relaxed crystal is itself among the listed phases, one from the Materials Project, and the Materials Project or the COD lists a sample in its space group.", "No lower state came from starting with parallel spins.", "The band gap is indirect, from the zone-boundary point k = (0, 0.5, 0) to the zone-boundary point k = (0, 0, 0.5). The least direct gap lies at Γ. Here k is in the reciprocal axes of the conventional cell.", "At its size, the gap in r²SCAN is typically 20 to 40% too narrow, by our tests, and can be under half the real one."]}, "run_times": {"relaxation_and_ground_state": ["The learned potential PET-OMat, first guess at the structure, which DFT may not use (26 atoms): 9 s on 4 vCPUs (AMD EPYC).", "r²SCAN single point, 5 runs (26 atoms, 24 k-points): from 15 s (light settings) to 37 s (spin-polarised) on 4 vCPUs (AMD EPYC), summing to 2.3 min.", "r²SCAN single point, 3 runs (26 atoms): from 13 s (96 k-points) to 16 s (84 k-points) on 16 vCPUs (AMD EPYC), summing to 45 s.", "r²SCAN relaxation, 2 runs (26 atoms): 16 s (40 k-points, 6 steps) and 16 s (24 k-points, 5 steps) on 16 vCPUs (AMD EPYC).", "r²SCAN single point with band energies, 6 runs (26 atoms, 60 k-points): from 8 s (bands at 7 k-points) to 17 s (bands at 87 k-points) on 16 vCPUs (AMD EPYC), summing to 69 s.", "r²SCAN+SOC single point with band energies (26 atoms, 24 k-points, bands at 12 k-points): 29 s on 16 vCPUs (AMD EPYC).", "Together these used 56 vCPU-minutes."]}}